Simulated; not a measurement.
{"title": "HCl replacing CH₃ on (*O)₂Si(CH₃)₂, on amorphous SiO₂ with 4.1 Si–CH₃ per nm², at site 2", "sort": "exchange of an end group", "process": "chemical etching, by neutral molecules or atoms in a vacuum, with no ions, light or solvent", "equation": "(*O)₂Si(CH₃)₂ + HCl(g) → (*O)₂SiCl(CH₃) + CH₄(g)", "notation": "A star marks an atom that is bound to the rest of the solid, a dot a dangling bond, and (g) one molecule or atom in the gas.", "surface": "amorphous SiO₂ with 4.1 Si–CH₃ per nm². The values are those of this slab's site 2 alone, and a glass's other sites can differ widely, even with the same formula.", "molecules": ["HCl, hydrogen chloride"], "series": [{"series": "A molecule breaks one of a surface atom's bonds (the proton's relay: none; the surface: amorphous SiO₂ with 4.1 Si–CH₃ per nm²; the site: 2; the bond: to CH₃; the atom's end groups: (CH₃)₂; the atom's bonds to the solid: 2)", "what_changes": "the etchant", "here": "HCl"}], "method": {"slab": "The slab was cut from a glass that the learned potential PET-MAD-S 1.6 quenched from the melt, and that r²SCAN+rVV10 relaxed to zero stress. Its lower part is held, and the cut bonds there are capped with H or OH. That potential chose which silanols to condense, and annealed the top, and r²SCAN+rVV10 then chose among several forms. CH₃ took the place of every silanol's OH, and one Si bears two. For this record DFT relaxed all but the 34 held atoms of the slab's 113 (Si₂₉C₆H₂₄O₅₄), in a periodic cell of 12.05 by 12.04 Å at 91° (1.45 nm²) that is 25 Å high. The cell's sides and the held atoms' places were set beforehand, with our DFT code, another plane-wave PAW code.", "dft": "Plane-wave PAW DFT in VASP 6.6.1, with a cutoff of 500 eV, the Γ point alone, Gaussian smearing of 0.01 eV and a dipole correction. Each gas is one molecule in a box, at the same cutoff. The PAW datasets are VASP's C_GW_new, Cl_h, H_GW, O_GW_new and Si, whose projectors are applied in real space on slabs. Structures were converged on r²SCAN+rVV10's own forces, to 0.03 eV/Å unless a doubt says otherwise, by our optimiser, in which a learned potential only chooses the next point. Each energy is then a single point from a fresh start, with its total moment held at a whole number. Where a closed shell on a slab had orbitals that polarise easily, or a narrow gap, a start with opposed moments was tried too, and a triplet if that won, if the gap was narrow or, in r²SCAN+rVV10, if one atom had filled and empty levels close together. A molecule with a small gap was tried at other total moments. Other methods began from r²SCAN+rVV10's moments, and on a slab kept an open shell's total. The lowest state is given, and that search can miss a lower one. The values in HSE06-D3(BJ), rev-vdW-DF2 and RPBE are such single points on r²SCAN+rVV10's structures, and not those methods' own minima or saddles. RPBE has no dispersion term, so can put a state that dispersion binds, as it does a large adsorbed molecule, far too high. Short launches in RPBE start each run, seed its spins, and print the charges of r²SCAN+rVV10's orbitals, which they then hold still. Their energies and forces, of which VASP can warn, aren't used. HSE06's exact exchange is on VASP's coarser grid (PRECFOCK = Fast), which by an estimate puts about 1% of such cases off by 0.02 to 0.05 eV, or over 10% of a small value.", "search": "Paths were searched with the potential PET-MAD (PET-MAD-S 1.6, learned from r²SCAN without spin), with D3(BJ) added. From 2 choices of reacting atoms it relaxed 104 poses with the bonds half made, tried to climb from 10 of them to saddles, and drove the bonds from 10 other starts, and found 20 paths, repeats included. 3 of the lowest paths were then tried in DFT. The record gives one that runs downhill from the gas if there is one, and otherwise the lowest, preferring those without side reactions. Each saddle has a negative curvature in DFT, and was followed down on both sides. A lower path, or another reaction altogether, may exist. Any barrier between the gas and the path's start wasn't searched for in DFT. Beside those counts, a second search from 32 new starts, with another learned potential, offered DFT two further paths. The lowest product was also sought by a second search, from new starts.", "clusters": "A value “on a cluster” is the slab's in HSE06-D3(BJ), plus the named method's less HSE06-D3(BJ)'s on C2H9ClO2Si, which is cut from each structure around the reacting atoms, with H on its 2 cut bonds. A gas is its own cluster. Those runs are PySCF's, all-electron and scalar-relativistic (X2C), with density fitting and no counterpoise correction. The functionals are in x2c-TZVPPall with added diffuse functions, and the VV10 and rVV10 terms are evaluated on densities that were converged without them. CCSD(T) is on restricted Hartree–Fock orbitals in x2c-TZVPPall, with a frozen core, and without the empty natural orbitals that MP2 and HSE06 hardly fill. MP2 adds those orbitals and the step to x2c-QZVPPall with diffuse functions, without extrapolating. Whatever the cluster leaves out, such as most of a molecule's binding by dispersion, stays the hybrid's. As a test of the cut, the change from r²SCAN+rVV10 to HSE06-D3(BJ) in the barrier differs by 0.01 eV between cluster and slab, or 1% of that value. In six steps of deposition, ωB97M-V's values on a cluster lay a mean 0.07 eV (6%) from its values on the whole slab in our DFT code, mostly binding more, and 0.19 eV (25%) for one adsorption.", "zero_point_terms": "They are harmonic, from the vibrations of 13 atoms at and around the reacting bonds, with all the others held. DFT's are from central differences of 0.03 Å, which soften the turning of an X–H, so that a free H₂'s or HF's reads up to about 200i cm⁻¹. "}, "known_errors": ["Where 17 saddles from the same search were set against experiments, mostly for small molecules on silicon and metals, r²SCAN+rVV10's energy from the gas was off by 0.38 eV on average (70% of their mean size), and too low in 16. Against seven measured activation energies of eliminations from silanes, halodisilanes and germanes in the gas, r²SCAN+rVV10 with zero-point terms was off by 0.18 eV on average (8%), and missed our mark on the changes between like reactions (0.28 eV off, or about 100% of their mean size). On those molecules ωB97M-V (7%) and CCSD(T) (5%) met our marks. The highest step of one atom's removal didn't predict the measured activation energies of eight whole etches of Si and SiO₂, and missed our mark. Three of those, all by halogens or their atoms, had a stage for which no path to a stable product was found, and the other five were off by 0.8 eV on average (about 80%). These checks, and any counts of repeated searches, are from calculations in our DFT code, another code. The quickest 26 of 28 steps that were searched afresh in both codes had the same sort of outcome, though in one a search found only a part of the path. Their r²SCAN+rVV10 barriers and other energies differed by a mean 0.018 eV (under 2%), and by at most 0.05 eV but for two reaction energies (0.13 and 0.28 eV), whose searches probably found different products. The other 2 weren't compared.", "In a random 44 steps with a whole barrier, a harder search from another seed moved that by a mean 0.04 eV (3%), and lowered no highest saddle by over 0.05 eV, but in two it found only a barrier 0.3 or 0.5 eV (5 or 48%) higher. Of eight with a partial or stray path, it lowered one by 1.05 eV (75% of those barriers' mean). Of 11 with no barrier, it gave a saddle in one. ", "Energies are electronic ones, extrapolated to no smearing, with no zero-point, thermal or entropy terms and no spin–orbit coupling. They hold for this slab and coverage, and the slab's size wasn't varied for this case."], "doubts": ["This is one patch of 1.5 nm² of one glass, whose sites differ from each other and from other patches'. It has strained small rings, and hollows about 5 Å deep. Its CH₃ are crowded, so taking one off can also release strain."], "reacting_bonds": {"mechanism_searched": "The reacting Si atom gains Cl, and the C atom from which it parts gains H.", "site_and_mechanism": "directly", "bonds_to_form": ["Si72–Cl114", "C98–H115"], "bonds_to_break": ["Cl114–H115", "Si72–C98"]}, "outcome": "One saddle was found on the path.", "values": [{"quantity": "barrier", "definition": "The energy of the saddle less that of the path's start.", "eV": {"r²SCAN+rVV10": 1.79, "CCSD(T) on a cluster": 2.06, "HSE06-D3(BJ)": 1.88, "rev-vdW-DF2": 1.76, "RPBE": 2.04, "ωB97M-V on a cluster": 1.92}, "agreement": "The slab's 3 methods with dispersion span 0.12 eV, or 7% of r²SCAN+rVV10's value.", "zero_point_term_to_add_eV": {"r²SCAN+rVV10": 0.05}}, {"quantity": "saddle's energy from the gas", "definition": "The energy of the saddle less that of the reactants apart. It's negative where the saddle lies below the gas's level.", "eV": {"r²SCAN+rVV10": 1.47, "CCSD(T) on a cluster": 1.78, "HSE06-D3(BJ)": 1.55, "rev-vdW-DF2": 1.45, "RPBE": 2.01, "ωB97M-V on a cluster": 1.62}, "agreement": "The slab's 3 methods with dispersion agree on the sign, and span 0.10 eV, or 7% of r²SCAN+rVV10's value. RPBE, without dispersion, has the same sign as r²SCAN+rVV10.", "zero_point_term_to_add_eV": {"r²SCAN+rVV10": 0.09}}, {"quantity": "reverse barrier", "definition": "The energy of the saddle less that of the path's end.", "eV": {"r²SCAN+rVV10": 2.99, "CCSD(T) on a cluster": 3.29, "HSE06-D3(BJ)": 3.07, "rev-vdW-DF2": 2.95, "RPBE": 3.27, "ωB97M-V on a cluster": 3.14}, "agreement": "The slab's 3 methods with dispersion span 0.12 eV, or 4% of r²SCAN+rVV10's value.", "zero_point_term_to_add_eV": {"r²SCAN+rVV10": 0.02}}, {"quantity": "adsorption energy", "definition": "The energy of the path's start less that of the reactants apart. It's negative where the gas binds, before it reacts. Only places near the reacting sites were searched.", "eV": {"r²SCAN+rVV10": -0.32, "CCSD(T) on a cluster": -0.28, "HSE06-D3(BJ)": -0.33, "rev-vdW-DF2": -0.31, "RPBE": -0.03, "ωB97M-V on a cluster": -0.3}, "agreement": "The slab's 3 methods with dispersion agree on the sign, and span 0.02 eV, or 6% of r²SCAN+rVV10's value.", "zero_point_term_to_add_eV": {"r²SCAN+rVV10": 0.04}}, {"quantity": "reaction energy", "definition": "The energy of the products apart less that of the reactants apart. It's negative where the step releases energy. The surface after was relaxed from this path's end, and may not be in its lowest form.", "eV": {"r²SCAN+rVV10": -1.31, "CCSD(T) on a cluster": -1.27, "HSE06-D3(BJ)": -1.27, "rev-vdW-DF2": -1.28, "RPBE": -1.33, "ωB97M-V on a cluster": -1.27}, "agreement": "The slab's 3 methods with dispersion agree on the sign, and span 0.04 eV, or 3% of r²SCAN+rVV10's value. RPBE, without dispersion, has the same sign as r²SCAN+rVV10.", "zero_point_term_to_add_eV": {"r²SCAN+rVV10": 0.04}}, {"quantity": "reaction energy before anything leaves", "definition": "The energy of the path's end less that of the reactants apart.", "eV": {"r²SCAN+rVV10": -1.52, "CCSD(T) on a cluster": -1.51, "HSE06-D3(BJ)": -1.52, "rev-vdW-DF2": -1.5, "RPBE": -1.26, "ωB97M-V on a cluster": -1.52}, "agreement": "The slab's 3 methods with dispersion agree on the sign, and span 0.02 eV, or 1% of r²SCAN+rVV10's value. RPBE, without dispersion, has the same sign as r²SCAN+rVV10.", "zero_point_term_to_add_eV": {"r²SCAN+rVV10": 0.07}}, {"quantity": "desorption energy of what leaves", "definition": "The energy of the products apart less that of the path's end. It includes the surface's relaxation afterwards, and no barrier to it was searched for.", "eV": {"r²SCAN+rVV10": 0.2, "CCSD(T) on a cluster": 0.24, "HSE06-D3(BJ)": 0.24, "rev-vdW-DF2": 0.22, "RPBE": -0.07, "ωB97M-V on a cluster": 0.24}, "agreement": "The slab's 3 methods with dispersion agree on the sign, and span 0.04 eV, or 20% of r²SCAN+rVV10's value. RPBE, without dispersion, has the opposite sign to r²SCAN+rVV10.", "zero_point_term_to_add_eV": {"r²SCAN+rVV10": -0.03}}], "rate_constants": {"about": "log₁₀ of rates in s⁻¹ over one saddle at one site, by harmonic transition-state theory. Each takes its method's energies, and r²SCAN+rVV10's quantum vibrations of the atoms that the zero-point terms cover, with those under 50 cm⁻¹ raised to that. The spread is that of the methods with dispersion. It isn't the whole error, since tunnelling, other paths, anharmonic motion and the other atoms' entropy are left out. None is given where a barrier is too low for the theory, or from a molecule that the method binds by under 3kT. They haven't been checked against measurements, and aren't rates of growth or etching.", "tables": [{"of": "From the gas over the saddle. It's for a free site and an ideal gas at 1 Torr, and holds while adsorbed molecules mostly desorb again. None is given where they would mostly fill the site.", "rates": [{"celsius": 25, "log10_per_second": {"r²SCAN+rVV10": -23.9, "CCSD(T) on a cluster": -29.1, "HSE06-D3(BJ)": -25.2, "rev-vdW-DF2": -23.5, "RPBE": -33.0, "ωB97M-V on a cluster": -26.4}, "spread_in_decades": 5.6}, {"celsius": 250, "log10_per_second": {"r²SCAN+rVV10": -12.6, "CCSD(T) on a cluster": -15.6, "HSE06-D3(BJ)": -13.4, "rev-vdW-DF2": -12.4, "RPBE": -17.8, "ωB97M-V on a cluster": -14.1}, "spread_in_decades": 3.2}, {"celsius": 600, "log10_per_second": {"r²SCAN+rVV10": -6.6, "CCSD(T) on a cluster": -8.3, "HSE06-D3(BJ)": -7.0, "rev-vdW-DF2": -6.4, "RPBE": -9.7, "ωB97M-V on a cluster": -7.4}, "spread_in_decades": 1.9}]}, {"of": "From the path's start over the saddle. The molecule can desorb instead, so this doesn't rank gases by how readily they react.", "rates": [{"celsius": 25, "log10_per_second": {"r²SCAN+rVV10": -19.5, "CCSD(T) on a cluster": -24.2, "HSE06-D3(BJ)": -21.1, "rev-vdW-DF2": -19.0, "RPBE": null, "ωB97M-V on a cluster": -21.8}, "spread_in_decades": 5.2}, {"celsius": 250, "log10_per_second": {"r²SCAN+rVV10": -6.3, "CCSD(T) on a cluster": -9.0, "HSE06-D3(BJ)": -7.2, "rev-vdW-DF2": -6.0, "RPBE": null, "ωB97M-V on a cluster": -7.6}, "spread_in_decades": 3.0}, {"celsius": 600, "log10_per_second": {"r²SCAN+rVV10": 0.7, "CCSD(T) on a cluster": -0.9, "HSE06-D3(BJ)": 0.1, "rev-vdW-DF2": 0.8, "RPBE": null, "ωB97M-V on a cluster": -0.1}, "spread_in_decades": 1.7}]}, {"of": "Backwards from the path's end over the saddle. The molecule can desorb instead, so this doesn't rank gases by how readily they react.", "rates": [{"celsius": 25, "log10_per_second": {"r²SCAN+rVV10": -40.2, "CCSD(T) on a cluster": -45.3, "HSE06-D3(BJ)": -41.5, "rev-vdW-DF2": -39.6, "RPBE": null, "ωB97M-V on a cluster": -42.7}, "spread_in_decades": 5.7}, {"celsius": 250, "log10_per_second": {"r²SCAN+rVV10": -18.7, "CCSD(T) on a cluster": -21.6, "HSE06-D3(BJ)": -19.5, "rev-vdW-DF2": -18.4, "RPBE": null, "ωB97M-V on a cluster": -20.2}, "spread_in_decades": 3.2}]}]}, "notes": ["A separate search over sites and conformers found no product of this equation alone that lies more than 0.05 eV below this path's."], "states": {"about": "All of these are r²SCAN+rVV10's, unless a key names another method. An atom's number is its place in the cell, and a bonded neighbour is any atom within about 1.3 times the sum of the covalent radii, which at a saddle can be a mere contact. Energies count from the surface before the step, with any arriving gas far away. An imaginary wavenumber is from DFT's curvature along a direction that the optimiser's model gave, so its size is roughly a lower limit. Stiff vibrations are the harmonic ones above 1300 cm⁻¹, of the atoms around the reacting bonds alone. A slab's gap and edges are those of the whole thin slab at its k-points, surface states and underside included, so they aren't the material's own. Where a molecule has no bound empty level, its LUMO is a state of its box. The dipole is the whole cell's, and is positive where its positive end is on top. Bader's charges are from VASP's smooth valence density, in basins that critic2 found, and in tests lay up to 0.23 e from those of our DFT code (about 6% of Si's, and 10% of H's). ", "in_order": [{"state": "the surface before the step", "is": "a minimum", "lengths_Å": {"Si72–C98": 1.84}, "bonded_neighbours_Å": {"Si72": "O60 1.64, O70 1.65, C98 1.84, C110 1.85", "C98": "H101 1.08, H100 1.09, H99 1.09, Si72 1.84"}, "bader_charges_e": {"Si72": 3.02, "C98": -0.67}, "gap_eV": {"r²SCAN+rVV10": 6.14, "HSE06-D3(BJ)": 6.96}, "band_edges_from_the_vacuum_eV": {"r²SCAN+rVV10": {"highest_filled": -7.25, "lowest_empty": -1.11}, "HSE06-D3(BJ)": {"highest_filled": -7.94, "lowest_empty": -0.98}}, "dipole_e_Å": 0.11}, {"state": "the arriving gas", "is": "a molecule of HCl", "lengths_Å": {"Cl114–H115": 1.28}, "stiff_vibrations_per_cm": [2979], "bonded_neighbours_Å": {"Cl114": "H115 1.28", "H115": "Cl114 1.28"}, "bader_charges_e": {"Cl114": -0.3, "H115": 0.3}, "homo_lumo_gap_eV": {"r²SCAN+rVV10": 7.79, "HSE06-D3(BJ)": 8.3}}, {"state": "the path's start", "is": "a minimum", "energy_eV": -0.32, "lengths_Å": {"Si72–Cl114": 4.28, "C98–H115": 4.29, "Cl114–H115": 1.3, "Si72–C98": 1.84}, "bonded_neighbours_Å": {"Si72": "O60 1.64, O70 1.67, C98 1.84, C110 1.84", "C98": "H101 1.08, H100 1.09, H99 1.09, Si72 1.84", "Cl114": "H115 1.30", "H115": "Cl114 1.30"}, "bader_charges_e": {"Si72": 3.02, "C98": -0.69, "Cl114": -0.39, "H115": 0.36, "sum over the atoms from the gas": -0.02}, "gap_eV": {"r²SCAN+rVV10": 6.26, "HSE06-D3(BJ)": 7.11}, "dipole_e_Å": -0.14}, {"state": "the saddle", "is": "a saddle", "energy_eV": 1.47, "lengths_Å": {"Si72–Cl114": 2.65, "C98–H115": 1.17, "Cl114–H115": 1.97, "Si72–C98": 2.2}, "angles_deg": {"H115–Cl114–Si72": 43, "C98–Si72–Cl114": 80, "Cl114–H115–C98": 175, "Si72–C98–H115": 56}, "bonded_neighbours_Å": {"Si72": "O70 1.62, O60 1.66, H115 1.82, C110 1.84, C98 2.20, Cl114 2.65", "C98": "H101 1.08, H99 1.09, H100 1.09, H115 1.17, Si72 2.20", "Cl114": "Si72 2.65", "H115": "C98 1.17, Si72 1.82"}, "bader_charges_e": {"Si72": 2.97, "C98": -0.41, "Cl114": -0.72, "H115": 0.11}, "gap_eV": {"r²SCAN+rVV10": 4.78, "HSE06-D3(BJ)": 5.61}, "dipole_e_Å": -0.59}, {"state": "the path's end", "is": "a minimum", "energy_eV": -1.52, "lengths_Å": {"Si72–Cl114": 2.06, "C98–H115": 1.09, "Cl114–H115": 5.94, "Si72–C98": 6.44}, "bonded_neighbours_Å": {"Si72": "O60 1.62, O70 1.63, C110 1.83, Cl114 2.06", "C98": "H101 1.09, H99 1.09, H100 1.09, H115 1.09", "Cl114": "Si72 2.06", "H115": "C98 1.09"}, "bader_charges_e": {"Si72": 3.05, "C98": 0.05, "Cl114": -0.77, "H115": 0.02}, "gap_eV": {"r²SCAN+rVV10": 6.39, "HSE06-D3(BJ)": 7.35}, "dipole_e_Å": 0.09}, {"state": "the surface after the step", "is": "a minimum", "lengths_Å": {"Si72–Cl114": 2.06}, "stiff_vibrations_per_cm": [1433, 1438, 3036, 3117, 3133], "bonded_neighbours_Å": {"Si72": "O60 1.62, O70 1.63, C110 1.83, Cl114 2.06", "Cl114": "Si72 2.06"}, "bader_charges_e": {"Si72": 3.05, "Cl114": -0.77}, "gap_eV": {"r²SCAN+rVV10": 6.39, "HSE06-D3(BJ)": 7.33}, "band_edges_from_the_vacuum_eV": {"r²SCAN+rVV10": {"highest_filled": -7.52, "lowest_empty": -1.13}, "HSE06-D3(BJ)": {"highest_filled": -8.33, "lowest_empty": -1.0}}, "dipole_e_Å": 0.1}, {"state": "the leaving gas", "is": "a molecule of CH₄", "lengths_Å": {"C98–H115": 1.09}, "bonded_neighbours_Å": {"C98": "H115 1.09, H99 1.09, H100 1.09, H101 1.09", "H115": "C98 1.09"}, "bader_charges_e": {"C98": 0.06, "H115": -0.02}, "homo_lumo_gap_eV": {"r²SCAN+rVV10": 9.67, "HSE06-D3(BJ)": 10.15}}]}, "structures": {"about": "Positions in Å of the reacting groups and the atoms that hold them, with the vacuum along +z. The minima and saddles are r²SCAN+rVV10's. The slab is periodic in its plane, so two bonded atoms may be printed a cell apart.", "the path's start": "O60 8.08 6.00 13.08; O70 9.75 6.95 15.03; Si72 8.57 5.84 14.63; C98 9.48 4.24 14.76; H99 10.41 4.31 14.19; H100 9.73 3.97 15.79; H101 8.92 3.45 14.30; C110 7.13 6.12 15.75; Cl114 9.43 8.70 17.70; H115 9.48 8.16 16.52", "the saddle": "O60 8.07 6.07 13.17; O70 9.71 7.13 14.88; Si72 8.36 6.24 14.80; C98 9.32 4.26 14.66; H99 10.11 4.59 13.99; H100 9.65 3.40 15.24; H101 8.43 3.98 14.11; C110 6.68 6.53 15.48; Cl114 8.83 5.76 17.37; H115 9.18 4.85 15.66", "the path's end": "O60 8.05 5.99 13.06; O70 9.73 6.92 14.99; Si72 8.52 5.89 14.61; C98 15.04 2.69 15.45; H99 15.76 1.96 15.08; H100 14.93 2.58 16.53; H101 14.08 2.53 14.96; C110 7.08 6.07 15.72; Cl114 9.47 4.08 14.83; H115 15.38 3.70 15.22"}, "run_times": ["search for the step's paths with the learned potential PET-MAD and D3(BJ) (115 atoms): 2,136 s on 16 vCPUs (AMD EPYC).", "starts for a second search with the learned potential PET-MAD and D3(BJ) (115 atoms): 462 s on 8 vCPUs (AMD EPYC).", "searches for saddles and their ends with a learned potential, and not DFT (115 atoms): 31 s on one shared H100.", "single points on a second search's paths with the learned potential PET-MAD and D3(BJ) (115 atoms): 122 s on 4 vCPUs (AMD EPYC).", "search for the lowest product with the learned potential PET-MAD and D3(BJ) (115 atoms): 495 s on 16 vCPUs (AMD EPYC).", "first guesses at the step's saddles with the learned potential PET-MAD and D3(BJ) (115 atoms): 413 s on 16 vCPUs (Intel Xeon).", "relaxations with a learned potential, and not DFT (110 atoms): 33 s on one shared H100.", "checks of the proposed structures with the learned potential PET-MAD and D3(BJ) (115 atoms): 44 s on 8 vCPUs (AMD EPYC).", "single points of a molecule or a capped cluster in HSE06-D3(BJ), ωB97M-V, r²SCAN+rVV10, in a triple-zeta basis, in PySCF, 7 runs (2 to 15 atoms): 6 to 103 s each on 8 vCPUs (AMD EPYC, Intel Xeon).", "CCSD(T) of a molecule or a capped cluster in a triple-zeta basis, with MP2 in a quadruple-zeta one, in PySCF, 7 runs (2 to 15 atoms): 8 to 187 s each on 8 vCPUs (AMD EPYC, Intel Xeon)."]}